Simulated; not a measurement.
{"formula": "Fe2CrO5", "space_group": "Cmcm", "property": "orbital make-up of the electronic states", "method": {"name": "r²SCAN+U (U = 2.5 eV on Fe and 1 eV on Cr), with Löwdin's projections of the states", "program": "our DFT code", "known_error": "In our tests on eleven compounds of Cr to Ni, VASP's U, which acts on other orbitals than our DFT code's, gave the d states 1 to 9 points more of the valence edge, in one made the lowest empty state another band's, and moved the d states' centre up by up to 0.4 eV and the anion's p down by up to 0.6 in the five where those were compared, while another choice of orbitals often changes a share by 10 to 60% of itself."}, "notes": ["Our DFT code projects the states on free atoms' orbitals, made orthogonal by Löwdin's method, and our own script averages over energy, so counts and shares are approximate.", "A shell's centre is the mean energy of the middle 80% of its filled states, over all its element's atoms, and its marks are the means around their 10% and 90% points. Its count includes its share of the bonds, so a formally empty shell has one too.", "What a shell has below the lowest energy that is counted, as in the 2s bands of N, O and F, is left out, so its count can be short.", "Energies are from the valence-band top, and states are counted down to −12 eV. A shell may have gaps between its marks, so its centre is a mean and needn't be a level. Weight in a distant band can pull a mark far out, and the centre too.", "The U lowers the filled states of the shell that it acts on and raises the empty ones, so these figures depend on its size.", "The shares of the highest filled and the lowest empty state are means over any states that are degenerate with them. Those within 0.3 eV can differ, since a flatter band nearby can outweigh that state.", "The rest of the states lies in shells that aren't named, such as most elements' outer s, or in no orbital, as between the atoms. Most metals' empty p shells aren't projected on, so their neighbours' counts and shares take in part of that weight.", "The remaining notes are on the crystal's structure and ground state.", "In our tests on oxides, the gap in r²SCAN with a U missed measured ones by 0.5 eV on average, and was about as often too wide as too narrow.", "r²SCAN+U can choose the wrong magnetic order, or give one to a crystal that really has none."], "caution": "The crystal's structure or ground state is in some doubt; see the notes after the results.", "values": {"filled_shells": {"Fe 3d": {"electrons_per_atom": 5.6, "centre_eV": -5.69, "lower_mark_eV": -7.1, "upper_mark_eV": -1.8}, "Cr 3d": {"electrons_per_atom": 3.9, "centre_eV": -3.16, "lower_mark_eV": -5.8, "upper_mark_eV": -0.4}, "O 2p": {"electrons_per_atom": 5.1, "centre_eV": -3.2, "lower_mark_eV": -6.1, "upper_mark_eV": -0.9}}, "shares_within_0.3_eV_of_the_valence_band_top_percent": {"O 2p": 64, "Cr 3d": 21, "Fe 3d": 11, "the rest": 3}, "shares_within_0.3_eV_of_the_conduction_band_bottom_percent": {"Cr 3d": 66, "O 2p": 23, "Fe 3d": 6, "the rest": 6}, "shares_of_the_highest_filled_state_percent": {"O 2p": 71, "Cr 3d": 14, "Fe 3d": 13, "the rest": 2}, "shares_of_the_lowest_empty_state_percent": {"Cr 3d": 67, "O 2p": 20, "Fe 3d": 8, "the rest": 5}}, "structure": {"cell": {"a": 3.676, "b": 9.855, "c": 9.818}, "sites": [["Fe", "8f", 0, 0.1394, 0.0647], ["Cr", "4c", 0, 0.8213, 0.25], ["O", "4c", 0, 0.257, 0.25], ["O", "8f", 0, 0.0499, 0.6188], ["O", "8f", 0, 0.3049, 0.5838]], "relaxed_in": "r²SCAN+U (U = 2.5 eV on Fe and 1 eV on Cr)", "starting_structure": "a calculated one from the Alexandria database"}, "ground_state": {"method": "r²SCAN+U", "program": "our DFT code", "energy_above_hull_meV_per_atom": 82, "magnetic_order": "antiferromagnetic"}, "notes_on_the_results": {"notes": ["The remaining notes are on the crystal's structure and ground state.", "Another structure of this formula, one from the Materials Project in space group C2/c, lies 22 meV per atom below the crystal.", "In its magnetic order, a distortion strains the crystal by up to 0.3% and shifts atoms by up to 0.01 Å, which is averaged out in the structure that is given.", "The electrons with a U may settle in several states, and this is the lowest that a search found in this cell."]}, "run_times": {"this_property": ["Our DFT code, r²SCAN+U single point with density of states (32 atoms, 90 k-points, 594-point k-mesh for the density of states, spin-polarised): 2.9 min on 16 vCPUs (AMD EPYC)."]}}